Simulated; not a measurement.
{"formula": "BaNiO2", "space_group": "Cmcm", "property": "point defect", "of": {"defect": "interstitial Ni"}, "method": {"name": "r²SCAN supercell at one k-point, searched from several starting structures in PBEsol, relaxed in VASP, given its energies by single points in our DFT code, corrected for its size, and set against HSE06's band edges", "program": "VASP 6.6.1 for the supercells' structures, with our DFT code for their energies, our DFT code for the band edges and the permittivity, and pydefect 0.10.1 for the correction", "known_error": "This sort of defect wasn't checked systematically, but donors' levels deeper than 0.1 eV were 0.4 eV from measured ones on average, and anion vacancies' 0.6 eV; formation energies were 0.5 eV off for Schottky and Frenkel pairs, nearly all in halides, and a like calculation of neutral oxygen vacancies was 0.8 eV off. All those tests but the oxygen vacancies' had VASP's energies for the supercells, and not our DFT code's. The cells weren't relaxed again in our DFT code, which would usually change the energies only slightly."}, "notes": ["Charges from +4 to −4 were calculated, in a supercell of 48 atoms whose images lie 9.5 Å apart. There, at one mean-value k-point, away from Γ, VASP relaxed 37 defect structures with PBEsol, and then, with r²SCAN, the best at each charge that the defect held. A relaxation stops, often at its first step in the second functional, once it is predicted to gain under 4 meV more in the first or 8 meV in the second, and that gain is counted. One that runs out of steps may have up to 50 meV left. The size correction (after Kumagai and Oba) uses a static permittivity of 11 to 74 by axis.", "Where Ni has a partly filled d or f shell, its levels are less sure, since r²SCAN misplaces such a shell."], "caution": "Some of these results are doubtful; see the notes after them.", "structure": {"cell": {"a": 5.707, "b": 9.254, "c": 4.75}, "sites": [["Ba", "4c", 0, 0.3449, 0.25], ["Ni", "4a", 0, 0, 0], ["O", "8g", 0.2192, 0.0795, 0.25]], "relaxed_in": "r²SCAN", "starting_structure": "a calculated one from the Materials Project"}, "values": {"host_band_gap_eV": 2.68, "stable_charges": [1, 0, -3], "transition_levels": [{"charges": "+1/0", "above_valence_band_eV": 1.57, "below_conduction_band_eV": 1.11}, {"charges": "0/-3", "above_valence_band_eV": null, "below_conduction_band_eV": null}], "formation_energy_with_fermi_level_at_valence_band_top_eV": {"+1": 1.25, "0": 2.82, "-1": 4.74, "-2": 6.47, "-3": 8.01}, "formation_energy_with_fermi_level_in_mid_gap_eV": 2.59, "growth_for_these_energies": {"favours_the_defect": "most", "chemical_potentials_from_elements_at_0_K_eV": {"Ni": 0.0}, "in_equilibrium_with": ["elemental Ni"]}, "opposite_growth": {"chemical_potentials_from_elements_at_0_K_eV": {"Ni": -1.19}, "in_equilibrium_with": ["solid BaO from the Materials Project", "solid BaNiO₃ from the Materials Project"], "adds_to_formation_energy_eV": 1.19}, "unpaired_electrons": {"+1": 1, "0": 4, "-3": 5}}, "ground_state": {"method": "r²SCAN", "program": "our DFT code", "energy_above_hull_meV_per_atom": 0, "magnetic_order": "none"}, "notes_on_the_results": {"notes": ["Aligned by the mean electrostatic potential, HSE06's valence-band top lies 1.36 eV below r²SCAN's, and its conduction-band bottom 0.50 eV above r²SCAN's, whose gap is 0.82 eV with the supercell's settings. Unless it is said below, a deep level stays put while those edges move, so its depth changes by that edge's shift.", "The formation energies and levels are from single points in our DFT code with r²SCAN, at the same k-point, on the structures that VASP relaxed: the perfect cell's and the defect's at charges of +2, +1, 0, −1, −2 and −3. The elements' energies are our DFT code's too, as the chemical potentials are. The structures, the spins, the orbitals that decide which states count and the relaxation that follows a capture are VASP's. So are r²SCAN's own gap and band edges above.", "At a charge of +1, with one unpaired electron and 76% of the atoms' spin on one Ni, it has 2 O at 1.77 Å. At a charge of 0, with four unpaired electrons and 81% of the atoms' spin on three Ni, it has 2 O at 1.89 to 1.94 Å. At a charge of −3, with five unpaired electrons and 84% of the atoms' spin on six Ni, it has 2 O at 1.94 Å.", "With the Fermi level at the valence-band top, the formation energy is 3.25 eV at a charge of +2. By these runs that charge is never stable, and in a larger cell the defect may not keep it.", "O₂ is taken as no richer than at 1000 K and 1 bar, and all else is at 0 K. With the Fermi level less than 0.01 eV below the conduction-band bottom its energy is below zero, so it would form until it had pushed the Fermi level back.", "Only its likeliest places were calculated, so a lower one may have been missed. Only the nearest neighbours are listed, so longer bonds may be left out. The host's Ni may turn high-spin beside a defect, which wasn't sought, so lower states may have been missed. In such a compound of Ni, HSE06's gap may be too wide as well as too narrow, and the levels' depths err with it. The edges' error also passes into the formation energies of charged states, and of those with a shallow or localised carrier.", "At one or more charges, the potentials at the distant atoms, on which the correction for the supercell's size is aligned, disagree among themselves. So that correction is unusually uncertain there, and the values that it's likeliest to spoil aren't given.", "The remaining notes are on the crystal's structure and ground state.", "At its size, the gap in r²SCAN is typically 20 to 40% too narrow, by our tests, and can be under half the real one."]}, "run_times": {"this_property": ["Our DFT code, r²SCAN single point, 8 runs: from 6 s (8 atoms, 72 k-points) to 2.0 min (49 atoms, 1 k-point, spin-polarised) on 4 vCPUs, summing to 9.3 min.", "Our DFT code, HSE06 single point with band energies (8 atoms, 126 k-points, bands at 5 k-points): 72 s on 16 vCPUs (AMD EPYC).", "Our DFT code, r²SCAN single point with band energies (8 atoms, 180 k-points, bands at 4 k-points): 7 s on 4 vCPUs (AMD EPYC).", "Our DFT code, r²SCAN DFPT Γ-point phonons, permittivity and Born charges with their ground state (8 atoms, 216 k-points, further k-points of its own for the field's response): 41 s on 16 vCPUs (AMD EPYC).", "Our DFT code, r²SCAN DFPT Γ-point phonons with their ground state (8 atoms, 756 k-points): 35 s on 16 vCPUs (AMD EPYC).", "pydefect, finite-size charge corrections, 42 runs: 2 to 3 s each on 4 vCPUs, summing to 1.8 min.", "Its runs, timed or not, include those on the perfect crystal, and any on an element, but not those behind its hull of competing phases."]}}